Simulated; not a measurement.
{"formula": "KInGe", "space_group": "P4/nmm", "property": "plasma frequency and Fermi velocity", "method": {"name": "r²SCAN", "program": "The DFT code and BoltzTraP2 26.3.1", "known_error": "In our tests on 28 metals, its plasma frequencies missed the measured ones by 13% in the median and were mostly too high, most of all in the magnets Fe and FeSn, at 1.7 and 2.6 times the measured."}, "caution": "Some of these results are doubtful; see the notes after them.", "structure": {"origin_choice": 2, "cell": {"a": 4.612, "c": 8.24}, "sites": [["K", "2c", 0.25, 0.25, 0.3473], ["In", "2a", 0.75, 0.25, 0], ["Ge", "2c", 0.25, 0.25, 0.7939]], "relaxed_in": "r²SCAN", "starting_structure": "a calculated one from the Alexandria database"}, "values": {"plasma_frequency_eV": null, "rms_fermi_velocity_1e5_m_per_s": null, "resistivity_times_mean_free_path_1e-16_ohm_m2": null}, "ground_state": {"method": "r²SCAN", "program": "dft", "energy_above_hull_meV_per_atom": 16, "magnetic_order": "none"}, "notes_on_the_results": {"notes": ["The sums over the Fermi surface are at 300 K, without spin–orbit coupling. The plasma frequency is Drude's, unscreened. All electrons are taken to have one mean free path λ, which isn't calculated. Correlations that make electrons heavier are left out. The figures below failed a check, so they are only a guide, and aren't given as values.", "The plasma frequency is 3.57 eV in the ab plane and 0.35 along c, with a root mean square of 2.92. The root-mean-square velocity is 6.87 × 10⁵ m/s. On their own k-mesh, these sums have 0.20 states per eV and atom at the Fermi level.", "The resistivity times λ is 29.9 × 10⁻¹⁶ Ω m² in the ab plane and 2200 along c, with a harmonic mean of 44.6. A product of over 999 isn't given as a value, since it is only rough, and the k-mesh's noise can make it far too low.", "These figures fail our check of the slopes at some points, where the interpolated ones are about 9% too shallow."]}, "run_times": {"this_property": ["r²SCAN single point with band energies, 2 runs (6 atoms, 294 k-points): 20 s (bands at 50 k-points) and 23 s (bands at 126 k-points) on 4 vCPUs (Intel Xeon).", "r²SCAN single point with band energies, 15 runs (6 atoms, 294 k-points): from 4 s (bands at 320 k-points) to 96 s (bands at 3,480 k-points) on 16 vCPUs, summing to 6.3 min.", "BoltzTraP2, band interpolation and Boltzmann transport, 5 runs (6 atoms, 3 bands): from 4 s (288 irreducible k-points) to 26 s (1,920 irreducible k-points) on 4 vCPUs (Intel Xeon), summing to 46 s.", "BoltzTraP2, band interpolation and Boltzmann transport, 2 runs (6 atoms, 3 bands): 2.0 min (5,082 irreducible k-points) and 15 min (13,920 irreducible k-points) on 32 vCPUs.", "Together these used 11 vCPU-hours."]}}